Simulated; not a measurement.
{"material": "amorphous SiO₂/largely crystalline HfO₂ with an oxide layer of 50% Hg and 50% Sn", "family": "dipole layers between amorphous silica and largely crystalline hafnia", "design": {"dopant": "Hg", "codopant": "Sn", "share": 50}, "added_cations_1e14_per_cm2": {"Hg": 3.63, "Sn": 3.63}, "method": "Learned potentials made this structure. NEP89 quenched the two films, and PET-MAD relaxed them, and then, with every mass set to 25 u, melted the middle of the stack at 5000 K, held it at 3200 K for 4.5 ps, cooled it to 1400 K in 9 ps and then to 100 K, and relaxed it. r²SCAN at 500 eV (PAW, Γ point, dipole correction) then relaxed it for up to 12 steps, towards 0.12 eV/Å. Atoms tagged 0 stayed where the potentials put them, and those tagged 2 moved as one body. The undoped stacks' and crystalline oxides' values were calculated beforehand in the DFT code, with the same PAW files. A threshold shift is the vacuum step of a blank, which is the same stack with a layer of HfO₂, less this stack's.", "check_against_measurements": "This method missed its check: for six elements, differences between mean shifts were 0.32 V off, where 0.25 was allowed and predicting no change gives 0.44. That supports a large change's direction, and not its size. The other quantities are unchecked. No measured shift was compared for Hg. No measured shift was compared for Sn.", "limits": "There is no silicon channel, gate metal or fixed charge, and the layer was put at the interface by hand. The potentials have no explicit long-range electrostatics. PET-MAD's energies favour large dipoles more than r²SCAN's do, so it probably exaggerates differences between layers. The slab's free faces can set its gap. The melt's height is fixed by an assumed volume for each oxide, which the added thickness mostly repeats.", "note": "This is one small glass. Its step scatters from glass to glass by 0.6 to 1.2 V, depending on the layer, so only the mean of many is a prediction. A state's shares are as the DFT code divides it among the atoms, and another division would give other shares.", "zero_of_the_shifts": "The blank only adds HfO₂ to HfO₂, which should shift nothing, yet its vacuum step lies 0.26 ± 0.05 V from that of the stack with no layer, for an unknown cause. So the zero of these shifts is unsure by about that much, and those from the blank were mostly more negative than the measured ones.", "threshold_shift_of_all_cells_V": {"mean": -0.387, "standard_error": 0.074, "cells": 104, "mean_from_the_stack_with_no_layer": -0.126}, "r2SCAN": {"vacuum_step_hafnia_less_silica_eV": 0.535, "slab_gap_eV": 2.046, "highest_filled_state_shares": {"O": 0.95, "Si": 0.0, "Hf": 0.05, "Sn": 0.0, "Hg": 0.0}, "lowest_empty_state_shares": {"O": 0.54, "Si": 0.03, "Hf": 0.03, "Sn": 0.08, "Hg": 0.32}, "threshold_shift_V": -2.325, "largest_force_left_eV_per_angstrom": 0.107, "dopants": {"Hg": {"effective_coordination_number": 2.65, "oxygen_bond_angstrom": 2.115, "share_of_its_oxygens_on_Si": 0.3, "share_of_its_oxygens_on_Hf": 0.4}, "Sn": {"effective_coordination_number": 5.03, "oxygen_bond_angstrom": 2.046, "share_of_its_oxygens_on_Si": 0.18, "share_of_its_oxygens_on_Hf": 0.65}}, "Si_O_Si_bridges": 45, "oxygens_on_one_Si": 6, "O_O_bonds": 0}, "structure_from_the_learned_potentials": {"cell_angstrom": [10.5, 10.5, 29.0], "elements": "O O Si O Si O Si O O O O Si O Si O O Si O O O O O O Si O O O O Si O O O Si Si Si O O Si O O Si O Si O O Si Si O O Si O Si Si O Si Si O O O O O O O O O O O Si O O Si Si Hf O O Hf O Hf Hf O O O O O O Hf O Hf O O O O O Hf Hf O Hf Hf O O Hf Hf O O Hf Hf Hf O O Hf O Hf O O O O O O Hf Hf O O O Hf O Hf O O O O O O O O O O O O Hf O O O Hf Hf Sn Hg O Hg Sn O Hg O O Sn O Sn Hg O O O O O O O", "tags": "11100011000100101010111111001111011110100100110001010000101110011011010122222211221222221121222212211121121121211122221212121121112111112112112111111111111111111111", "positions_angstrom": [[9.022, 6.896, 12.259], [3.47, 5.618, 9.849], [10.485, 2.665, 12.502], [10.055, 2.446, 8.905], [4.059, 4.326, 5.954], [10.076, 6.903, 7.746], [3.646, 7.339, 9.915], [7.6, 2.48, 10.145], [9.13, 8.247, 5.868], [6.52, 6.773, 7.709], [8.006, 0.011, 5.8], [4.88, 7.656, 12.788], [5.602, 4.932, 5.889], [1.937, 6.441, 5.647], [2.03, 7.624, 9.493], [5.473, 0.71, 6.537], [6.089, 1.611, 13.854], [7.048, 4.171, 7.941], [4.702, 0.417, 17.719], [9.766, 10.467, 7.653], [9.018, 0.228, 10.009], [5.043, 7.9, 9.284], [5.011, 1.646, 9.842], [3.435, 1.612, 9.405], [2.935, 3.139, 9.649], [9.346, 1.492, 12.3], [3.003, 5.303, 5.109], [2.064, 6.485, 7.272], [9.396, 0.051, 11.551], [4.557, 1.132, 14.289], [1.061, 4.659, 8.937], [5.971, 1.97, 12.257], [3.913, 1.186, 6.381], [7.89, 7.9, 11.707], [7.436, 3.997, 9.501], [4.926, 9.126, 13.45], [2.296, 4.624, 13.767], [9.46, 9.825, 6.163], [6.416, 7.465, 12.246], [7.665, 1.368, 7.994], [1.809, 9.397, 5.904], [4.333, 6.554, 13.805], [6.841, 5.403, 6.886], [6.835, 9.361, 7.913], [7.749, 7.809, 10.029], [10.295, 3.87, 9.661], [6.793, 7.977, 8.768], [0.389, 10.054, 5.379], [3.007, 0.001, 5.671], [3.838, 10.163, 14.022], [3.948, 2.685, 5.662], [2.709, 4.519, 8.833], [1.074, 7.456, 8.107], [0.328, 6.162, 5.342], [9.141, 1.09, 8.669], [9.542, 6.713, 6.22], [0.455, 10.048, 11.627], [3.537, 4.511, 7.435], [10.24, 3.479, 13.836], [6.037, 4.152, 10.43], [8.89, 4.721, 9.606], [3.166, 1.264, 7.826], [1.465, 8.93, 7.467], [0.089, 3.69, 11.226], [3.801, 7.61, 11.508], [2.218, 7.992, 5.142], [9.866, 9.348, 15.405], [6.071, 2.486, 10.759], [8.254, 5.712, 6.106], [2.584, 0.624, 10.36], [6.946, 0.243, 7.043], [1.805, 0.448, 11.795], [9.84, 8.824, 23.454], [2.836, 2.327, 21.885], [8.085, 4.731, 23.881], [8.088, 0.916, 22.366], [9.834, 2.329, 21.882], [4.587, 0.916, 22.369], [0.826, 8.787, 16.768], [10.075, 3.348, 17.803], [2.836, 7.574, 21.869], [1.088, 9.968, 23.886], [7.124, 0.444, 14.204], [8.091, 9.973, 23.887], [9.838, 5.047, 22.066], [6.338, 8.825, 23.458], [6.336, 10.301, 22.077], [1.089, 6.162, 22.349], [3.995, 8.685, 19.074], [7.216, 0.93, 17.173], [4.584, 9.972, 23.891], [9.851, 8.919, 18.098], [9.843, 7.575, 21.866], [2.838, 3.58, 23.467], [6.337, 3.583, 23.462], [8.085, 2.287, 23.838], [2.948, 3.138, 19.972], [9.836, 3.581, 23.464], [9.839, 10.301, 22.07], [4.213, 6.197, 16.589], [0.253, 3.083, 15.736], [10.105, 7.749, 19.653], [4.589, 2.285, 23.842], [6.439, 2.976, 14.628], [6.169, 7.584, 19.771], [1.088, 0.916, 22.364], [9.848, 2.392, 19.769], [1.588, 7.187, 17.841], [1.088, 7.526, 23.825], [0.89, 5.039, 18.296], [1.088, 4.725, 23.882], [3.348, 1.445, 16.587], [6.996, 8.606, 15.932], [4.57, 6.469, 20.313], [6.338, 5.048, 22.061], [8.09, 7.532, 23.82], [6.333, 2.327, 21.882], [2.839, 5.045, 22.068], [2.765, 7.201, 19.627], [8.088, 6.165, 22.347], [2.67, 1.967, 18.432], [4.589, 4.729, 23.883], [1.385, 4.747, 16.321], [2.837, 8.823, 23.457], [1.085, 1.057, 20.269], [8.062, 5.062, 18.607], [1.083, 2.282, 23.839], [0.984, 3.724, 19.901], [8.316, 4.804, 16.311], [6.708, 3.522, 17.935], [6.34, 7.578, 21.868], [6.662, 9.394, 19.206], [0.961, 6.295, 20.227], [9.115, 1.79, 15.724], [1.91, 10.23, 17.541], [8.605, 3.918, 20.028], [4.591, 7.532, 23.82], [8.154, 1.17, 20.058], [6.269, 0.79, 19.104], [2.838, 10.3, 22.073], [1.63, 1.811, 15.607], [4.452, 0.873, 20.246], [4.588, 6.164, 22.347], [2.668, 10.441, 19.371], [2.825, 5.893, 15.207], [4.921, 8.771, 16.857], [2.732, 10.21, 12.855], [10.459, 7.236, 13.635], [4.782, 4.634, 17.869], [4.205, 3.235, 16.553], [3.0, 5.019, 11.961], [9.712, 6.182, 18.274], [8.061, 6.766, 20.101], [7.494, 2.847, 16.271], [8.359, 9.423, 12.088], [8.194, 10.312, 15.771], [7.651, 6.689, 15.873], [1.425, 1.896, 12.39], [2.889, 5.081, 18.818], [6.275, 6.117, 18.316], [1.421, 7.416, 15.043], [1.438, 8.83, 19.948], [4.793, 3.643, 19.611], [3.282, 9.823, 15.48]]}, "structure_after_r2SCAN": {"cell_angstrom": [10.5, 10.5, 29.0], "elements": "O O Si O Si O Si O O O O Si O Si O O Si O O O O O O Si O O O O Si O O O Si Si Si O O Si O O Si O Si O O Si Si O O Si O Si Si O Si Si O O O O O O O O O O O Si O O Si Si Hf O O Hf O Hf Hf O O O O O O Hf O Hf O O O O O Hf Hf O Hf Hf O O Hf Hf O O Hf Hf Hf O O Hf O Hf O O O O O O Hf Hf O O O Hf O Hf O O O O O O O O O O O O Hf O O O Hf Hf Sn Hg O Hg Sn O Hg O O Sn O Sn Hg O O O O O O O", "tags": "11100011000100101010111111001111011110100100110001010000101110011011010122222211221222221121222212211121121121211122221212121121112111112112112111111111111111111111", "positions_angstrom": [[9.08, 6.879, 12.17], [3.486, 5.618, 9.82], [10.553, 2.687, 12.43], [10.055, 2.446, 8.905], [4.059, 4.326, 5.954], [10.076, 6.903, 7.746], [3.653, 7.339, 9.899], [7.62, 2.5, 10.132], [9.13, 8.247, 5.868], [6.52, 6.773, 7.709], [8.006, 0.011, 5.8], [4.943, 7.673, 12.727], [5.602, 4.932, 5.889], [1.937, 6.441, 5.647], [2.032, 7.616, 9.484], [5.473, 0.71, 6.537], [6.128, 1.614, 13.831], [7.048, 4.171, 7.941], [4.963, 0.571, 17.411], [9.766, 10.467, 7.653], [9.01, 0.225, 10.0], [5.044, 7.909, 9.257], [5.043, 1.694, 9.795], [3.462, 1.62, 9.398], [2.931, 3.136, 9.635], [9.41, 1.511, 12.257], [3.003, 5.303, 5.109], [2.064, 6.485, 7.272], [9.436, 0.055, 11.535], [4.593, 1.115, 14.246], [1.066, 4.657, 8.878], [5.97, 1.978, 12.229], [3.913, 1.186, 6.381], [7.945, 7.894, 11.665], [7.454, 4.017, 9.498], [5.003, 9.173, 13.308], [2.526, 4.524, 13.721], [9.46, 9.825, 6.163], [6.468, 7.455, 12.173], [7.665, 1.368, 7.994], [1.809, 9.397, 5.904], [4.414, 6.583, 13.754], [6.841, 5.403, 6.886], [6.835, 9.361, 7.913], [7.788, 7.819, 9.989], [10.304, 3.886, 9.622], [6.793, 7.977, 8.768], [0.389, 10.054, 5.379], [3.007, 0.001, 5.671], [3.89, 10.142, 13.958], [3.948, 2.685, 5.662], [2.709, 4.516, 8.827], [1.074, 7.456, 8.107], [0.328, 6.162, 5.342], [9.141, 1.09, 8.669], [9.542, 6.713, 6.22], [0.492, 10.051, 11.557], [3.537, 4.511, 7.435], [10.357, 3.568, 13.724], [6.067, 4.18, 10.43], [8.905, 4.745, 9.56], [3.166, 1.264, 7.826], [1.465, 8.93, 7.467], [0.125, 3.721, 11.167], [3.826, 7.609, 11.477], [2.218, 7.992, 5.142], [10.011, 9.394, 15.199], [6.091, 2.511, 10.75], [8.254, 5.712, 6.106], [2.653, 0.591, 10.331], [6.946, 0.243, 7.043], [1.845, 0.438, 11.753], [9.889, 8.861, 23.265], [2.886, 2.364, 21.696], [8.134, 4.768, 23.691], [8.138, 0.954, 22.176], [9.884, 2.366, 21.693], [4.636, 0.954, 22.179], [0.982, 8.831, 16.578], [10.183, 3.31, 17.601], [2.886, 7.612, 21.68], [1.137, 10.006, 23.697], [7.174, 0.45, 14.138], [8.14, 10.01, 23.697], [9.888, 5.084, 21.877], [6.388, 8.863, 23.269], [6.386, 10.339, 21.887], [1.139, 6.2, 22.159], [4.066, 8.744, 18.877], [7.519, 1.011, 17.105], [4.634, 10.009, 23.702], [9.968, 8.944, 17.874], [9.892, 7.612, 21.677], [2.888, 3.617, 23.278], [6.387, 3.62, 23.273], [8.135, 2.324, 23.648], [3.022, 3.22, 19.817], [9.886, 3.618, 23.275], [9.889, 10.338, 21.881], [4.285, 6.269, 16.496], [0.406, 3.069, 15.59], [10.159, 7.791, 19.468], [4.639, 2.322, 23.653], [6.488, 2.978, 14.593], [6.213, 7.653, 19.602], [1.137, 0.953, 22.175], [9.9, 2.416, 19.592], [1.68, 7.222, 17.642], [1.137, 7.564, 23.635], [0.948, 5.069, 18.141], [1.138, 4.762, 23.693], [3.451, 1.526, 16.474], [7.148, 8.656, 15.812], [4.628, 6.51, 20.119], [6.387, 5.085, 21.871], [8.14, 7.57, 23.63], [6.382, 2.365, 21.692], [2.889, 5.082, 21.879], [2.838, 7.247, 19.436], [8.138, 6.203, 22.157], [2.774, 1.991, 18.31], [4.639, 4.766, 23.693], [1.468, 4.765, 16.172], [2.887, 8.861, 23.267], [1.1, 1.081, 20.079], [8.105, 5.149, 18.442], [1.133, 2.319, 23.65], [1.039, 3.756, 19.723], [8.453, 4.863, 16.157], [6.768, 3.616, 17.719], [6.389, 7.615, 21.678], [6.724, 9.451, 19.027], [1.018, 6.338, 20.02], [9.248, 1.822, 15.454], [2.023, 10.279, 17.412], [8.663, 3.957, 19.802], [4.641, 7.569, 23.63], [8.219, 1.21, 19.907], [6.353, 0.854, 18.949], [2.887, 10.337, 21.884], [1.759, 1.784, 15.401], [4.515, 0.875, 20.05], [4.638, 6.201, 22.158], [2.684, 10.478, 19.271], [2.929, 5.874, 15.131], [5.051, 8.822, 16.722], [2.75, 10.206, 12.824], [10.529, 7.191, 13.538], [4.864, 4.696, 17.711], [4.162, 3.373, 16.38], [3.137, 4.988, 11.919], [9.783, 6.22, 18.094], [8.116, 6.818, 19.907], [7.691, 2.891, 16.145], [8.418, 9.41, 12.067], [8.355, 10.35, 15.656], [7.793, 6.75, 15.753], [1.479, 1.91, 12.283], [2.947, 5.115, 18.668], [6.334, 6.208, 18.128], [1.524, 7.388, 14.883], [1.488, 8.856, 19.778], [4.876, 3.679, 19.424], [3.343, 9.7, 15.383]]}, "run_times": ["melt and quench of 2 cells with the learned potential PET-MAD, 64 runs (164 atoms): 2,399 to 5,592 s each on 4 vCPUs (AMD EPYC, Intel Xeon).", "r²SCAN relaxation, 123 runs (164 atoms): 128 to 1,615 s each on 16 vCPUs (AMD EPYC, Intel Xeon).", "HSE06 single point, 4 runs (164 atoms): 412 to 1,012 s each on 16 vCPUs (AMD EPYC, Intel Xeon)."]}